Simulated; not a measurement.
{"formula": "Pd2AuZn9", "space_group": "P4/mmm", "property": "Mössbauer parameters", "of": {"nucleus": "197Au"}, "method": {"name": "r²SCAN", "program": "dft", "known_error": "Those of linear gold(I) were 11 to 38% too small, and those of square-planar gold(III) up to 1.9 mm/s off, most of all where the measured one is near zero."}, "notes": ["Spin–orbit coupling is left out, which can move the gradients at and beside Au. In our tests it moved some heavy elements' by next to nothing, and Bi's in Bi₂Se₃ by over half.", "The line was fitted to shifts from −1.47 to +2.45 mm/s, so one outside that range may be further off."], "caution": "Some of these results are doubtful; see the notes after them.", "structure": {"cell": {"a": 3.876, "c": 11.324}, "sites": [["Pd", "2g", 0, 0, 0.3378], ["Au", "1a", 0, 0, 0], ["Zn", "1c", 0.5, 0.5, 0], ["Zn", "2e", 0, 0.5, 0.5], ["Zn", "2h", 0.5, 0.5, 0.335], ["Zn", "4i", 0, 0.5, 0.1726]], "relaxed_in": "r²SCAN", "starting_structure": "a calculated one from the Alexandria database"}, "values": {"sites": {"Au": {"isomer_shift_mm_per_s": null, "quadrupole_splitting_mm_per_s": 0.2}}}, "ground_state": {"method": "r²SCAN", "program": "dft", "energy_above_hull_meV_per_atom": 28, "magnetic_order": "none"}, "notes_on_the_results": {"notes": ["The parameters are for atoms at rest. Velocities are for the γ ray of 77.3 keV. The splitting has the sign of eQVzz, for the ground level's tabulated quadrupole moment Q of +547 mb (Stone, IAEA, INDC(NDS)-0833, 2021).", "At Au the isomer shift comes out as +3.17 mm/s.", "At Au, a coarser mesh of k-points changes the quadrupole splitting by 0.06 mm/s.", "So its gradient, in 10²¹ V/m², isn't given as a value: Vzz = +1.85 along c and η = 0.", "By Löwdin's projections in the DFT code, Au's d orbitals hold 9.76 electrons, and dxy + dx²−y² − (dxz + dyz)/2 − dz² is 0.00, with z along the axis of Vzz. These counts move charge from anions to cations, so they compare only between sites with like neighbours, and to about 0.03 electron. A positive imbalance makes Vzz more positive, but uneven p orbitals, which aren't counted, often outweigh it.", "The isomer shift is against a source in Pt, from the density at the nucleus by a straight line that is fitted to the measured shifts of 12 sites. It misses those by nearly a fifth of their range, so the shift isn't given as a value."]}, "run_times": {"this_property": ["r²SCAN single point with electric field gradients (12 atoms, 1,024 k-points): 37 s on 4 vCPUs (Intel Xeon).", "r²SCAN single point with electric field gradients on a coarser k-mesh as a check (12 atoms, 486 k-points): 28 s on 4 vCPUs (Intel Xeon).", "r²SCAN single point (12 atoms, 486 k-points): 32 s on 4 vCPUs (AMD EPYC).", "Together these used 6.5 vCPU-minutes."]}}